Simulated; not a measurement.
{"formula": "YRh2Ge2", "space_group": "P4/nmm", "property": "optical response and colour of a metal", "method": {"name": "r²SCAN", "program": "dft", "known_error": "In our tests on 21 metals, its reflectance near 633 nm missed the measured one by 4 percentage points in the median, but by 19 to 28 in copper, TiN and AuAl₂, and in an earlier test by 38 in VN."}, "notes": ["The spectrum is that of independent particles, without local fields or spin–orbit coupling. The free electrons' damping isn't calculated, but taken as 0.1 eV. The transitions between bands are smeared by 0.1 eV, and their lifetimes, which would smooth peaks and dips, are left out.", "A reflectance is a flat surface's at normal incidence, and the colour is that of its mirror reflection in daylight. They and ε are means over polarisations. The film is free-standing and has that mean ε, and the sunlight is AM1.5G. The sphere is far smaller than the wavelength, and a value for a range is a mean over photon energy.", "The lowest plasmon is taken as the first energy at which ε₁ rises through zero with an ε₂ under 2, or under 5 if that zero is sharp. The strongest peak of energy loss can lie far higher. Over 8 eV ε₁ often grazes zero, so the plasmon can be many eV wide, and another zero could have counted. Its energy hasn't been tested against measurement."], "structure": {"origin_choice": 2, "cell": {"a": 4.19, "c": 9.983}, "sites": [["Y", "2c", 0.25, 0.25, 0.2556], ["Rh", "2a", 0.75, 0.25, 0], ["Rh", "2c", 0.25, 0.25, 0.6285], ["Ge", "2b", 0.75, 0.25, 0.5], ["Ge", "2c", 0.25, 0.25, 0.8693]], "relaxed_in": "r²SCAN", "starting_structure": "a calculated one from the Alexandria database"}, "values": {"unscreened_plasma_energy_of_free_electrons_eV": 4.31, "least_unscreened_plasma_energy_over_polarisations_eV": 3.14, "polarisation_of_plasmon_and_onset": "across c", "lowest_plasmon_eV": 17.75, "interband_onset_eV": null, "reflectance_percent": {"450 nm": 46, "550 nm": 47, "633 nm": 58, "650 nm": 57}, "permittivity_at_633_nm": {"ε1": -4.4, "ε2": 17}, "interband_ε2": {"0.5 eV": 60, "0.75 eV": 50, "1 eV": 42, "1.25 eV": 27, "1.5 eV": 18, "2 eV": 15, "3 eV": 9.1, "5 eV": 7.2}, "plasmonic_quality_−ε1/ε2_at_633_nm": 0.27, "colour_CIELAB": {"L*": 76, "a*": 7, "b*": 5, "C*": 9}, "sunlight_absorbed_by_an_opaque_piece_percent": 41, "daylight_through_a_10_nm_film_percent": 35, "width_of_hyperbolic_range_eV": 0.0, "absorption_of_a_small_sphere_in_water_um2_per_um3": {"400 to 700 nm": 22, "700 to 1350 nm": 6.1}, "mean_interband_ε2_from_800_to_2500_nm": 39}, "ground_state": {"method": "r²SCAN", "program": "dft", "energy_above_hull_meV_per_atom": 40, "magnetic_order": "none"}, "notes_on_the_results": {"notes": ["The free electrons' plasma energy is 4.31 eV (4.8 across c and 3.1 along c). The plasmon is given for light polarised across c, where the crystal conducts best. That polarisation's ε₁ first rises through zero at 1.70 eV, but with an ε₂ of 16 that is too damped to count as a plasmon. The lowest zero that is sharp, or has little loss, is the plasmon at 17.75 eV.", "Up to 8 eV, the mean ε₂ of the transitions between bands has a local peak of 9.6 at 3.9 eV. For light polarised across c, the ε₂ of the transitions between bands is already over 1 at 0.3 eV, the lowest energy that is looked at, so no onset is given. A clear window, in which it stays under 1 just above the plasmon, is looked for only where the plasmon lies under 5 eV.", "At 633 nm, depending on the polarisation, it reflects 56% across c and 62% along c, a contrast of 6 points.", "The absorption of a small sphere of it in water has no strong, clear peak between 0.5 and 5 eV, but rises to 47 μm² per μm³ by 5 eV. The sphere's plasmon needs ε₁ near −3.5 and a small ε₂.", "From 5.13 eV to 6.18 eV, ε₁ is negative for one polarisation and positive for another, and that is the widest of several such stretches. But to count as hyperbolic it has to be larger in size than ε₂ in both, and no such range is 0.05 eV wide. Within that stretch it comes nearest at 5.90 eV, where ε is 1.8 + 8.0i across c and −1.5 + 6.6i along c.", "The remaining notes are on the crystal's structure and ground state.", "The crystal lies 40 meV per atom above another structure of this formula, a measured one (COD 1538025) in space group I4/mmm."]}, "run_times": {"this_property": ["r²SCAN single point with independent-particle optics (10 atoms, 384 k-points, 192-point k-mesh for the optics, 158 bands, k·p interpolation between the k-points): 86 s on 4 vCPUs (Intel Xeon)."]}}